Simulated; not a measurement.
{"formula": "Mg5NiRh4", "space_group": "P4/mmm", "property": "magnetic moments under pressure", "method": {"name": "r²SCAN, from cells of slightly less and more volume with the shape and atoms relaxed, at 0 K", "program": "dft", "known_error": "In our tests of r²SCAN on three strongly magnetic metals, the net moment's fall with pressure was within 12% of the measured one in two of them, but three times too small in YFe₂, and in 29 crystals whose d ln m/d ln V was 1 or more, another meta-GGA found no magnetic order in half, and typically differed by a factor of two in the rest."}, "caution": "The crystal's structure or ground state is in some doubt; see the notes after the results.", "values": {"log_moment_slope_with_log_volume": null, "hydrostatic_bulk_modulus_GPa": 120}, "structure": {"cell": {"a": 3.09, "c": 15.257}, "sites": [["Mg", "1a", 0, 0, 0], ["Mg", "2g", 0, 0, 0.2023], ["Mg", "2g", 0, 0, 0.4022], ["Ni", "1d", 0.5, 0.5, 0.5], ["Rh", "2h", 0.5, 0.5, 0.1013], ["Rh", "2h", 0.5, 0.5, 0.3052]], "relaxed_in": "r²SCAN", "starting_structure": "a calculated one from the Alexandria database"}, "ground_state": {"method": "r²SCAN", "program": "dft", "energy_above_hull_meV_per_atom": 16, "magnetic_order": "antiferromagnetic", "kind_of_order_is_decided_in_this_method": false}, "notes_on_the_results": {"notes": ["With 2% less and more volume (steps of 0.02 in ln V), and the shape and atoms relaxed, in the same magnetic order, the pressure changes by +2.51 and −2.29 GPa, which is a bulk modulus of 120 GPa. Each 1% of volume changes a by 0.34% and c by 0.33%.", "The moments are too weak for a slope, at 0.037 μB per atom. From the squeezed cell to the stretched one, the integral of the spin density's size is 0.031, 0.037 and 0.043 μB per atom.", "The remaining notes are on the crystal's structure and ground state.", "The magnetic order is undecided, since the lowest states are too close to rank with confidence. DFT often gives a metal weak moments that the real one lacks, so this one's may not be real."]}, "run_times": {"this_property": ["r²SCAN relaxation in a fixed cell, 5 runs (20 atoms, 288 k-points, spin-polarised): from 34 s (1 step) to 65 s (3 steps) on 16 vCPUs (AMD EPYC), summing to 3.8 min."]}}